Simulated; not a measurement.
{"formula": "CoP4O11", "space_group": "P-1", "property": "relaxed structure and formation energy", "method": {"name": "r²SCAN+U (U = 2.3 eV on Co)", "program": "dft", "known_error": "On oxides and halides with a U in our tests, it missed measured formation enthalpies by 0.03 eV per atom and volumes by 1% on average. Its competing phases and elements may have used any of our builds. Put on one zero, their energies agreed within 0.13 meV per atom in nine of ten, but about one magnetic run in fifty ended in another state."}, "notes": ["A learned potential took the relaxation's first steps, and DFT finished it. No distortion of lower symmetry was looked for, except any that an order of spins or orbitals brings, so the crystal may be unstable against one.", "The hull is built from a list of measured and predicted phases of these elements, in the same method. Most of those were relaxed by a learned potential and then loosely by DFT, which in a few left the potential's cell as it was.", "The energies of the metals with a U, and of O₂, F₂ and Cl₂, each have a shift that is fitted to measured formation enthalpies.", "A label such as Co1 counts that element's sites, in the structure's order.", "The formation energy is relative to Co's fitted energy, black P (measured enthalpies usually start from red P or else from white P, which lies higher) and O₂'s fitted energy.", "In our tests on oxides, the gap in r²SCAN with a U missed measured ones by 0.5 eV on average, and was about as often too wide as too narrow.", "r²SCAN+U can choose the wrong magnetic order, or give one to a crystal that really has none."], "caution": "Some of these results are doubtful; see the notes after them.", "structure": {"cell": {"a": 9.145, "b": 9.193, "c": 10.672, "alpha": 109.17, "beta": 108.31, "gamma": 90.44}, "sites": [["Co", "2i", 0.2267, 0.2722, 0.0015], ["Co", "2i", 0.2566, 0.7803, 0.5195], ["P", "2i", 0.0887, 0.4491, 0.2546], ["P", "2i", 0.0953, 0.9038, 0.2589], ["P", "2i", 0.0947, 0.2294, 0.4131], ["P", "2i", 0.2399, 0.5749, 0.8885], ["P", "2i", 0.2608, 0.9162, 0.0555], ["P", "2i", 0.4147, 0.1072, 0.7857], ["P", "2i", 0.4338, 0.2467, 0.5731], ["P", "2i", 0.4437, 0.587, 0.7279], ["O", "2i", 0.0307, 0.7572, 0.5289], ["O", "2i", 0.0564, 0.1931, 0.8061], ["O", "2i", 0.0762, 0.0858, 0.2774], ["O", "2i", 0.0899, 0.5242, 0.7541], ["O", "2i", 0.0793, 0.3347, 0.1162], ["O", "2i", 0.1351, 0.369, 0.3738], ["O", "2i", 0.1808, 0.8607, 0.1427], ["O", "2i", 0.1878, 0.5993, 0.3213], ["O", "2i", 0.1921, 0.0337, -0.001], ["O", "2i", 0.208, 0.9103, 0.395], ["O", "2i", 0.2426, 0.5128, 0.9989], ["O", "2i", 0.2509, 0.2278, 0.5315], ["O", "2i", 0.2613, 0.7591, 0.9351], ["O", "2i", 0.2926, 0.978, 0.6911], ["O", "2i", 0.3161, 0.6389, 0.6342], ["O", "2i", 0.3729, 0.5261, 0.8265], ["O", "2i", 0.3894, 0.2349, 0.9013], ["O", "2i", 0.4068, 0.3152, 0.1865], ["O", "2i", 0.4346, 0.9693, 0.1489], ["O", "2i", 0.4842, 0.4249, 0.6367], ["O", "2i", 0.4868, 0.1861, 0.6983], ["O", "2i", 0.5032, 0.8246, 0.54]], "relaxed_in": "r²SCAN+U (U = 2.3 eV on Co)", "before_relaxation": {"source": "a calculated one from the Alexandria database", "space_group": "P-1", "cell": {"a": 9.328, "b": 9.366, "c": 10.886, "alpha": 109.2, "beta": 108.51, "gamma": 90.42}, "sites": [["Co", "2i", 0.2311, 0.2706, 0.0037], ["Co", "2i", 0.2538, 0.7804, 0.5181], ["P", "2i", 0.0931, 0.445, 0.257], ["P", "2i", 0.0929, 0.9008, 0.2556], ["P", "2i", 0.0955, 0.2235, 0.411], ["P", "2i", 0.2347, 0.5762, 0.8881], ["P", "2i", 0.263, 0.9144, 0.0594], ["P", "2i", 0.4135, 0.1098, 0.7829], ["P", "2i", 0.4329, 0.253, 0.5758], ["P", "2i", 0.4364, 0.5913, 0.729], ["O", "2i", 0.0286, 0.7657, 0.5323], ["O", "2i", 0.0584, 0.1926, 0.8137], ["O", "2i", 0.0781, 0.0821, 0.2761], ["O", "2i", 0.085, 0.531, 0.756], ["O", "2i", 0.0903, 0.3357, 0.1209], ["O", "2i", 0.1342, 0.3625, 0.3729], ["O", "2i", 0.1816, 0.8595, 0.1439], ["O", "2i", 0.1896, 0.5947, 0.3288], ["O", "2i", 0.1989, 0.0325, 0.0046], ["O", "2i", 0.2, 0.9021, 0.3903], ["O", "2i", 0.2388, 0.5104, 0.9946], ["O", "2i", 0.2514, 0.2223, 0.5273], ["O", "2i", 0.2603, 0.7589, 0.9389], ["O", "2i", 0.2967, 0.9805, 0.6838], ["O", "2i", 0.3137, 0.6479, 0.6377], ["O", "2i", 0.3631, 0.5279, 0.8229], ["O", "2i", 0.3846, 0.2298, 0.8987], ["O", "2i", 0.4144, 0.3157, 0.1832], ["O", "2i", 0.435, 0.964, 0.1536], ["O", "2i", 0.4731, 0.4306, 0.6351], ["O", "2i", 0.4845, 0.1985, 0.7031], ["O", "2i", 0.4973, 0.8155, 0.5307]]}}, "values": {"formation_energy_eV_per_atom": -2.233, "energy_above_hull_meV_per_atom": 0, "band_gap_eV": 3.88, "gap_is_direct": true, "least_direct_gap_eV": 3.88, "density_g_per_cm3": 2.99, "volume_Å3_per_atom": 12.47, "magnetic_order": "ferromagnetic", "kind_of_order_is_decided_in_this_method": false, "net_moment_μB_per_formula_unit": 3.0, "dimensions_of_bonding": 3, "is_polar": false, "nearest_neighbours_Å": {"P–O": 1.45, "Co–O": 2.02}, "neighbours": {"Co1 and Co2": "6 O at 2.02 to 2.23 Å [CoO₆ octahedron, angles 81 to 97°]", "P1, P2, P3, P4, P5, P6, P7 and P8": "4 O at 1.45 to 1.64 Å", "O1, O2, O5, O8, O9, O10, O11, O14, O15, O17, O18 and O22": "1 P at 1.45 to 1.48 Å and 1 Co at 2.02 to 2.23 Å (P–O–Co 124 to 160°)", "O3, O4, O6, O7, O12, O13, O16, O19, O20 and O21": "2 P at 1.55 to 1.64 Å (128 to 148° apart)"}, "lowest_mixture_of_other_formulas": [{"formula": "CoP2O6", "space_group": "C2/c", "share_of_atoms": 0.562, "formation_energy_eV_per_atom": -2.231, "structure_is_from": "the Materials Project"}, {"formula": "P2O5", "space_group": "Pnma", "share_of_atoms": 0.438, "formation_energy_eV_per_atom": -2.224, "structure_is_from": "the Materials Project"}], "energy_above_that_mixture_meV_per_atom": -5}, "measured": ["Measured on CoP4O11 (P21/c): volume 12.88 Å³/atom (diffraction)."], "notes_on_the_results": {"notes": ["The lowest orders that were compared lie within 1 meV per magnetic atom of each other, so in this method the crystal would order only below about 10 K, if at all, unless other pairs of spins couple more strongly.", "Through its 6 O, each Co shares corners with 6 P. Through its 4 O, each P shares corners with 1 to 2 Co and 2 to 3 P (P–O–P 128 to 148°).", "Another structure of this formula, a measured one (COD 8104074) in space group P2_1/c, lies 3 meV per atom below the crystal, which counts as a tie, and its volume is about 5% larger.", "The magnetic order is undecided, since the lowest states are too close to rank with confidence.", "Occupations of the d shells' natural orbitals, out of 1 for each spin, with U = 2.3 eV on Co: Co1, majority 1.00 × 3, 0.99 × 2 and minority 1.00 × 2, 0.10, 0.07, 0.03; Co2, majority 1.00 × 3, 0.99 × 2 and minority 1.00 × 2, 0.10, 0.07, 0.03.", "The electrons with a U may settle in several states, and this is the lowest that a search found in this cell.", "The band gap is direct, at the zone-boundary point k = (0.5, 0.5, −0.5). Both edges of the gap belong to the minority spin. The conduction bands are as low at Γ, to within 0.01 eV. Here k is in the reciprocal axes of the conventional cell."]}, "run_times": {"relaxation_and_ground_state": ["The learned potential PET-OMat, first guess at the structure, which DFT may not use (64 atoms): 31 s on 4 vCPUs (AMD EPYC).", "r²SCAN+U single point, 51 runs: from 19 s (64 atoms, 8 k-points, spin-polarised, light settings) to 5.1 min (64 atoms, 48 k-points, spin-polarised) on 16 vCPUs, summing to 50 min.", "r²SCAN+U search for the lowest filling of the orbitals, 2 runs (64 atoms, 8 k-points, spin-polarised, light settings): 76 s to 7.5 min each on 16 vCPUs.", "r²SCAN+U relaxation (64 atoms, 18 k-points, spin-polarised, 8 steps): 2.1 min on 16 vCPUs (Intel Xeon).", "r²SCAN+U single point with band energies, 2 runs (64 atoms, 48 k-points, spin-polarised): 3.5 min (bands at 46 k-points) and 4.7 min (bands at 77 k-points) on 16 vCPUs (Intel Xeon).", "Together these used 19 vCPU-hours."]}}